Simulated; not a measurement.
{"formula": "Sc2MnAg", "space_group": "P4/mmm", "property": "magnetocrystalline anisotropy and orbital moments", "method": {"name": "r²SCAN with spin–orbit coupling, in the projected form, by second variation, summed by tetrahedra", "program": "dft", "known_error": "On 20 ferromagnetic metals in our tests, given their measured structures and orders, it had the measured easy direction for 16 and the anisotropy constant within a factor of two for 10, but another order can reverse its sign. r²SCAN has no unique form for spins that can tilt. On 60 random magnets with small cells, in the DFT code but with smearing, older PAW data and coarser k-meshes, the spin–orbit part in its multicollinear form, which we trust less, differed from the projected form's by a median of 21%, and had the other sign for 6. In the projected form, second variation came within 10% of self-consistent runs for 56 of the 58 of those that had both."}, "notes": ["The anisotropy is for 0 K, and includes the dipolar energy. We haven't tested the orbital moments against measurements.", "The remaining notes are on the crystal's structure and ground state.", "r²SCAN can give a metal moments that are too large, or that the real one lacks, and can choose the wrong order."], "caution": "Some of these results are doubtful; see the notes after them.", "structure": {"cell": {"a": 3.451, "c": 6.593}, "sites": [["Sc", "2g", 0, 0, 0.2426], ["Mn", "1c", 0.5, 0.5, 0], ["Ag", "1d", 0.5, 0.5, 0.5]], "relaxed_in": "r²SCAN", "starting_structure": "a calculated one from the Alexandria database"}, "values": {"anisotropy_constant_MJ_per_m3": -0.19, "anisotropy_energy_meV_per_magnetic_atom": -0.093, "easy_plane_at_right_angles_to": "c", "direction_is_clear_of_the_k_point_error": true, "field_that_turns_it_out_of_the_plane_T": 0.99, "spin_magnetisation_T": 0.48, "orbital_moments_μB": {"spins along c": {"Sc": 0.003, "Mn": 0.013}, "spins along a": {"Sc": -0.002, "Mn": 0.011}}}, "ground_state": {"method": "r²SCAN", "program": "dft", "energy_above_hull_meV_per_atom": 34, "magnetic_order": "ferromagnetic"}, "notes_on_the_results": {"notes": ["Spin–orbit coupling is added to the collinear state by second variation. In r²SCAN the spin moments within atomic spheres are Sc −0.23, Mn 3.94 μB.", "The spins lie in the plane at right angles to c. Along c they cost 0.093 meV per magnetic atom more, so K = −0.190 MJ/m³, to within about 0.038 from the k-points and how they are summed.", "In meV per magnetic atom, the energy along a less that along c is made of −0.019 from spin–orbit coupling in second variation with smearing, −0.018 from removing the smearing and −0.056 from the dipolar fields between the atoms (without a sample's shape). Half the change in each element's spin–orbit energy is Sc +0.016, Mn +0.057, Ag −0.092. That splits what two elements cause together equally between them, and would add up to the first part if second order were exact. The shares leave out what removing the smearing adds, so they are at best a rough guide to which element causes the anisotropy.", "Orbital moments are means over a site's atoms, projected on orthogonalised (Löwdin) atomic orbitals, in second variation, and positive where parallel to the atom's spin.", "As a magnet it has no easy axis, and so no magnetic hardness.", "The elements' parts nearly cancel, so second variation may be far off a self-consistent result.", "The dipolar part is summed over the spin density of the run without spin–orbit coupling. It leaves out each atom's field on itself, taking an atom to be all the points that lie nearest to it. With touching spheres as the atoms, it would be −0.053 meV per magnetic atom, in place of −0.056.", "In its projected form, r²SCAN sees the spin density only along the direction that is being tested, so a tilt of the spins away from that direction has no exchange field.", "The finest k-mesh has 3,888 points. The directions' energies are summed on it by tetrahedra, which have no smearing but converge more slowly with the k-mesh. The density, the spin and orbital moments and the elements' shares have a Gaussian smearing of 0.1 eV. The PAW data and the cutoff, of 528 eV, are the defaults of the DFT code.", "The remaining notes are on the crystal's structure and ground state.", "The crystal's relaxation moved far from the starting structure."]}, "run_times": {"this_property": ["r²SCAN single point (4 atoms, 486 k-points, spin-polarised): 8 s on 4 vCPUs (Intel Xeon).", "NumPy and SciPy, dipolar sum over the spin density: 1 s on 4 vCPUs (Intel Xeon).", "r²SCAN single point with force-theorem magnetic anisotropy, continued from the converged state (4 atoms, 486 k-points, 3,888-point k-mesh for the non-self-consistent bands, spin-polarised): 52 s on 4 vCPUs (Intel Xeon).", "Together these used 4.1 vCPU-minutes."]}}